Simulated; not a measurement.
{"formula": "YScPt2Ga2", "space_group": "P-3m1", "property": "Bader charges", "method": {"name": "r²SCAN, with Bader's analysis of the density", "program": "our DFT code", "known_error": "In our tests on over 100 crystals, our DFT code's and VASP's mean charges of an element differed by 0.01 e in the median, and by about 0.3 e at most, in perchlorates, where our DFT code's match a calculation with all the electrons."}, "notes": ["A Bader charge is not an oxidation state: in a salt it's usually smaller, and in an alloy it also counts how the atoms share the space.", "Our own script averages the atoms' charges, and gives any maximum of the density on a bond between two like atoms of a non-metal or metalloid to those atoms.", "Electrons between the atoms, as in an electride, count as an atom's unless the density has a maximum there.", "The values leave out spin–orbit coupling."], "values": {"mean_charges_e": {"Y": 1.81, "Sc": 1.62, "Pt": -1.78, "Ga": 0.06}, "mean_basin_volumes_Å3": {"Y": 15.2, "Sc": 10.4, "Pt": 26.7, "Ga": 16.0}}, "structure": {"cell": {"a": 4.396, "c": 6.639}, "sites": [["Y", "1a", 0, 0, 0], ["Sc", "1b", 0, 0, 0.5], ["Pt", "2d", "1/3", "2/3", 0.2801], ["Ga", "2d", "1/3", "2/3", 0.7156]], "relaxed_in": "r²SCAN", "starting_structure": "a calculated one from the Alexandria database"}, "ground_state": {"method": "r²SCAN", "program": "our DFT code", "energy_above_hull_meV_per_atom": 13, "magnetic_order": "none"}, "run_times": {"this_property": ["Our DFT code, r²SCAN single point with Bader charges (6 atoms, 972 k-points): 20 s on 4 vCPUs (AMD EPYC)."]}}